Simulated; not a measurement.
{"series": "Adatoms on Co(0001) with Zn in a quarter of its top layer", "what_changes": "the adatom", "about": "These values are gathered from the members' own records, and the series may have further members that aren't given here. A pair of members is compared in the methods that have both. The methods disagree on it if two put it in opposite orders, each by more than any stated margin, and it's otherwise too close to tell if one is within that margin. Signs are counted likewise. A percentage is null where the mean size is within the margin. Agreement between methods doesn't show that they're right.", "quantities": [{"quantity": "barrier for hopping, in the easiest direction, in eV", "methods_and_checks": ["Plane-wave PAW in the DFT code. Sites and paths were searched on a learned potential that was corrected to each member's first method, and were converged in every semilocal one, while any hybrid's values are single points. A barrier for hopping is the highest saddle on the lowest route that was found from the adatom's lowest site to a copy of it, less that site's energy. On flat faces, mostly of metals, r²SCAN+rVV10's barriers have a median error of 26% against 87 measurements, which misses our mark of 20%. No strained, capped, alloyed or partly covered metal was among them."], "members": [{"member": "Co", "RPBE": 0.78, "r²SCAN+rVV10": 0.621}, {"member": "Cu", "RPBE": 0.353, "r²SCAN+rVV10": 0.368}, {"member": "Mo", "RPBE": 1.121, "r²SCAN+rVV10": 0.608}, {"member": "Ru", "RPBE": 0.85, "r²SCAN+rVV10": 0.837}], "agreement": {"margin": 0.02, "r²SCAN+rVV10 against RPBE": {"on_each_member's_sign": {"agree": 4, "disagree": 0}, "on_each_pair's_order": {"agree": 4, "disagree": 1, "too_close_to_tell": 1}, "mean_difference": -0.168, "mean_absolute_difference_as_percent_of_the_mean_size": 22.6, "mean_absolute_difference_in_changes_between_members_as_percent_of_their_mean_size": 72.9}}}, {"quantity": "adsorption energy, in eV", "methods_and_checks": ["Plane-wave PAW in the DFT code. Sites and paths were searched on a learned potential that was corrected to each member's first method, and were converged in every semilocal one, while any hybrid's values are single points. An adsorption energy is from the clean slab and the free atom, and is negative where the atom binds. Against 26 measured adsorption energies of metal atoms, nearly all on metals, r²SCAN+rVV10's median error is 26% (0.53 eV; always guessing the measured median gives 15%), and it binds too strongly in 21. That misses our mark of 10%."], "members": [{"member": "Co", "RPBE": -3.414, "r²SCAN+rVV10": -3.826}, {"member": "Cu", "RPBE": -2.556, "r²SCAN+rVV10": -3.289}, {"member": "Mo", "RPBE": -3.469, "r²SCAN+rVV10": -3.119}, {"member": "Ru", "RPBE": -4.235, "r²SCAN+rVV10": -4.901}], "agreement": {"margin": 0.02, "r²SCAN+rVV10 against RPBE": {"on_each_member's_sign": {"agree": 4, "disagree": 0}, "on_each_pair's_order": {"agree": 4, "disagree": 2}, "mean_difference": -0.365, "mean_absolute_difference_as_percent_of_the_mean_size": 15.8, "mean_absolute_difference_in_changes_between_members_as_percent_of_their_mean_size": 68.8}}}, {"quantity": "barrier for exchange with a surface atom, in eV", "methods_and_checks": ["Plane-wave PAW in the DFT code. Sites and paths were searched on a learned potential that was corrected to each member's first method, and were converged in every semilocal one, while any hybrid's values are single points. In an exchange the adatom takes a surface atom's place, and that atom becomes the adatom. On flat faces, mostly of metals, r²SCAN+rVV10's barriers have a median error of 26% against 87 measurements, which misses our mark of 20%. No strained, capped, alloyed or partly covered metal was among them."], "members": [{"member": "Mo", "RPBE": 1.382, "r²SCAN+rVV10": 1.215}, {"member": "Ru", "RPBE": 1.354, "r²SCAN+rVV10": 1.451}], "agreement": {"margin": 0.02, "r²SCAN+rVV10 against RPBE": {"on_each_member's_sign": {"agree": 2, "disagree": 0}, "on_each_pair's_order": {"agree": 0, "disagree": 1}, "mean_difference": -0.035, "mean_absolute_difference_as_percent_of_the_mean_size": 9.6, "mean_absolute_difference_in_changes_between_members_as_percent_of_their_mean_size": 942.9}}}]}